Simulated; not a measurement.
{"formula": "LaSc3Zn2", "space_group": "P4/mmm", "property": "altermagnetism and spin splitting", "method": {"name": "r²SCAN", "program": "dft", "known_error": "Its classing of a given order agreed with a second analysis for all 137 antiferromagnets in our tests, so it is as sure as the calculated order and structure."}, "caution": "The crystal's structure or ground state is in some doubt; see the notes after the results.", "structure": {"cell": {"a": 3.386, "c": 11.725}, "sites": [["La", "1a", 0, 0, 0], ["Sc", "1d", 0.5, 0.5, 0.5], ["Sc", "2h", 0.5, 0.5, 0.221], ["Zn", "2g", 0, 0, 0.3596]], "relaxed_in": "r²SCAN", "starting_structure": "a calculated one from the Alexandria database"}, "values": {"is_altermagnet": false, "largest_spin_moment_within_a_sphere_μB": 0.32}, "ground_state": {"method": "r²SCAN", "program": "dft", "energy_above_hull_meV_per_atom": 46, "magnetic_order": "antiferromagnetic"}, "notes_on_the_results": {"notes": ["In the calculated order, spins are parallel out to 4.79 Å, and opposed in all of the Sc2–Sc2 pairs at 5.18 Å and in all at 6.19 Å. An element's sites are numbered as they come in the structure. The real crystal's pattern can be another.", "It isn't an altermagnet, since a translation takes one spin's atoms to the other's, which makes the two spins' bands the same at every k-point. None of the orders that were searched is one.", "The remaining notes are on the crystal's structure and ground state.", "Only some starts reach its moments, and DFT often gives such a metal moments that the real one lacks, so this one's may not be real."]}}